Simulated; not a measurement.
{"formula": "EuYbI4", "space_group": "P2/m", "property": "orbital make-up of the electronic states", "method": {"name": "r²SCAN+rVV10, with Löwdin's projections of the states", "program": "our DFT code", "known_error": "In our tests on 61 crystals, our DFT code and VASP agreed within 0.05 eV on a centre and 1 point on a share nine times in ten, but another choice of orbitals often changes a share by 10 to 60% of itself, and typically moves a centre by 0.1 eV, or by 0.3 for an early metal's d and 0.7 for a metal's p."}, "notes": ["Our DFT code projects the states on free atoms' orbitals, made orthogonal by Löwdin's method, and our own script averages over energy, so counts and shares are approximate.", "A shell's centre is the mean energy of the middle 80% of its filled states, over all its element's atoms, and its marks are the means around their 10% and 90% points. Its count includes its share of the bonds, so a formally empty shell has one too.", "The shares of the highest filled and the lowest empty state are means over any states that are degenerate with them. Those within 0.3 eV can differ, since a flatter band nearby can outweigh that state.", "The rest of the states lies in shells that aren't named, such as most elements' outer s, or in no orbital, as between the atoms. Most metals' empty p shells aren't projected on, so their neighbours' counts and shares take in part of that weight.", "The d shells of Eu and Yb are wide enough to take in part of the neighbours' states, so their weight in the filled states can be too high.", "The remaining notes are on the crystal's structure and ground state.", "r²SCAN can make the volume of a compound of divalent Eu 5% too small. r²SCAN binds trivalent Yb too weakly, by about 0.6 eV for each Yb atom beyond its usual error, and divalent YbCl₂ by 0.4, in our tests against measurement.", "r²SCAN puts europium's and ytterbium's filled 4f states too high, so the real gap may be much wider than r²SCAN's.", "The ground state's two gaps alone don't show whether spin–orbit coupling has inverted the bands.", "With spin–orbit coupling a gap in r²SCAN+rVV10 is usually too narrow, unless the bands are inverted, so it needn't be nearer the real one than the gap without.", "r²SCAN+rVV10 can choose the wrong magnetic order, or give one to a crystal that really has none."], "caution": "The crystal's structure or ground state is in some doubt; see the notes after the results.", "values": {"filled_shells": {"Eu 5d": {"electrons_per_atom": 1.3, "centre_eV": null, "lower_mark_eV": null, "upper_mark_eV": -3.5}, "Eu 4f": {"electrons_per_atom": 7.0, "centre_eV": -0.53, "lower_mark_eV": -0.6, "upper_mark_eV": -0.5}, "Yb 5d": {"electrons_per_atom": 1.5, "centre_eV": null, "lower_mark_eV": null, "upper_mark_eV": -3.8}, "Yb 4f": {"electrons_per_atom": 13.9, "centre_eV": -0.08, "lower_mark_eV": -0.1, "upper_mark_eV": 0.0}, "I 5p": {"electrons_per_atom": 5.2, "centre_eV": -4.3, "lower_mark_eV": -5.3, "upper_mark_eV": -3.6}}, "shares_within_0.3_eV_of_the_valence_band_top_percent": {"Yb 4f": 99}, "shares_within_0.3_eV_of_the_conduction_band_bottom_percent": {"Eu 5d": 60, "Yb 5d": 23, "I 5p": 7, "Yb 4f": 1, "the rest": 9}, "shares_of_the_highest_filled_state_percent": {"Yb 4f": 98, "I 5p": 2, "Eu 4f": 1}, "shares_of_the_lowest_empty_state_percent": {"Eu 5d": 52, "Yb 5d": 33, "I 5p": 5, "the rest": 10}, "other_spins_edge_below_the_valence_band_top_eV": 0.01, "other_spins_edge_above_the_conduction_band_bottom_eV": 0.3, "top_and_bottom_have_opposite_spins": false}, "structure": {"cell": {"a": 6.988, "b": 4.508, "c": 7.852, "beta": 90.2}, "sites": [["Eu", "1a", 0, 0, 0], ["Yb", "1f", 0, 0.5, 0.5], ["I", "2m", 0.2543, 0, 0.3437], ["I", "2n", 0.2618, 0.5, 0.8225]], "relaxed_in": "r²SCAN+rVV10", "starting_structure": "a calculated one from the Open Quantum Materials Database"}, "ground_state": {"method": "r²SCAN+rVV10", "program": "our DFT code", "energy_above_hull_meV_per_atom": 8, "magnetic_order": "ferromagnetic", "kind_of_order_is_decided_in_this_method": false}, "notes_on_the_results": {"notes": ["Part of Eu 5d lies far down, among the s bands, which pull its lower mark down to −14.4 eV, and can pull its centre too, which comes out at −5.83 eV, so neither is given as a value.", "Part of Yb 5d lies far down, among the s bands, which pull its lower mark down to −14.4 eV, and can pull its centre too, which comes out at −6.66 eV, so neither is given as a value.", "Energies are from the valence-band top, and states are counted down to −12 eV, or −17 for Eu 5d, Yb 5d and I 5p. A shell may have gaps between its marks, so its centre is a mean and needn't be a level. Weight in a distant band can pull a mark far out, and the centre too.", "These states are calculated without spin–orbit coupling, which would split Eu 4f, I 5p and Yb 4f, and could mix or swap the make-up of the band edges.", "The remaining notes are on the crystal's structure and ground state.", "The magnetic order is undecided, since the lowest states are too close to rank with confidence.", "The gap depends on the order: in r²SCAN+rVV10 and on the same k-points, another state, with opposed spins and no net moment, has a gap that is 0.05 eV wider."]}, "run_times": {"this_property": ["Our DFT code, r²SCAN+rVV10 single point with density of states (6 atoms, 140 k-points, 672-point k-mesh for the density of states, spin-polarised): 80 s on 16 vCPUs (Intel Xeon)."]}}